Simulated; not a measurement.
{"formula": "KLuGeS4", "space_group": "P2_1", "property": "band gap", "method": {"name": "HSE06, without phonons or spin–orbit coupling, but for the values that name the coupling", "program": "dft", "known_error": "In our tests on 150 semiconductors to which it gave 1 to 4 eV, HSE06 missed the measured gap by 0.3 eV on average, and was up to about 1 eV too narrow in ionic ones."}, "notes": ["Coordinates of k are in the reciprocal axes of the conventional cell."], "values": {"band_gap_eV": 3.52, "gap_type": "indirect", "valence_top_at": "Γ", "conduction_bottom_at": "zone-boundary point k = (0.5, 0, 0)", "least_direct_gap_eV": 3.57, "least_direct_gap_at": "Γ", "band_gap_with_spin_orbit_eV": 3.51}, "structure": {"cell": {"a": 6.373, "b": 6.593, "c": 8.489, "beta": 107.89}, "sites": [["K", "2a", 0.2422, 0, 0.4384], ["Lu", "2a", 0.2697, 0.9844, 0.9486], ["Ge", "2a", 0.278, 0.5198, 0.1745], ["S", "2a", 0.0592, 0.5894, 0.9237], ["S", "2a", 0.0729, 0.522, 0.3377], ["S", "2a", 0.468, 0.2602, 0.7822], ["S", "2a", 0.4899, 0.2484, 0.2009]], "relaxed_in": "r²SCAN+rVV10", "starting_structure": "a calculated one from the Open Quantum Materials Database"}, "ground_state": {"method": "r²SCAN+rVV10", "program": "dft", "energy_above_hull_meV_per_atom": 0, "band_gap_eV": 2.85, "magnetic_order": "none"}, "notes_on_the_results": {"notes": ["The gap with spin–orbit coupling is HSE06's, less the 0.01 eV that the coupling takes from the gap in r²SCAN on this structure."]}, "run_times": {"this_property": ["HSE06 single point with band energies (14 atoms, 30 k-points, bands at 7 k-points): 24 s on 16 vCPUs (Intel Xeon).", "r²SCAN single point (14 atoms, 30 k-points): 32 s on 4 vCPUs (Intel Xeon).", "r²SCAN single point (14 atoms, 120 k-points): 15 s on 16 vCPUs (Intel Xeon).", "r²SCAN single point with band energies (14 atoms, 30 k-points, bands at 75 k-points): 9 s on 16 vCPUs (AMD EPYC).", "r²SCAN single point with band energies, 2 runs (14 atoms, 30 k-points): 23 s (bands at 10 k-points) and 40 s (bands at 20 k-points) on 4 vCPUs (Intel Xeon).", "r²SCAN+SOC single point with band energies (14 atoms, 30 k-points, with a search for the band edges over many further k-points): 2.5 min on 16 vCPUs (Intel Xeon).", "Together these used 59 vCPU-minutes.", "Of these, the runs added for a study of the band edges with spin–orbit coupling (methods run: r²SCAN, r²SCAN+SOC) used 53 vCPU-minutes.", "A calculation may also rest on runs that weren't added for it."]}}